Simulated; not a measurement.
{"formula": "CoTcO5", "space_group": "C2/c", "property": "effective masses", "method": {"name": "r²SCAN+U without spin–orbit coupling or phonons, as the bare bands' conductivity masses, averaged over each edge's carriers at 300 K", "program": "The DFT code and BoltzTraP2 26.3.1", "known_error": "We have no test on magnets, whose masses depend strongly on the functional and the U."}, "notes": ["A carrier's mass is the harmonic mean over directions.", "The distance to the next band is the least at one k-point, among the states within 0.1 eV of the edge.", "The moments are held in their order, which a real crystal may have lost at 300 K. Another order, even of nearly the same energy, can halve or double a heavy mass.", "These masses can depend strongly on the U, and with the same U two codes differed by a quarter in one of our tests. Real carriers in such a crystal may hop as small polarons, which are left out.", "Coordinates of k are in the reciprocal axes of the conventional cell.", "The remaining notes are on the crystal's structure and ground state.", "In our tests on oxides, the gap in r²SCAN with a U missed measured ones by 0.5 eV on average, and was about as often too wide as too narrow.", "r²SCAN+U can choose the wrong magnetic order, or give one to a crystal that really has none."], "structure": {"cell": {"a": 7.128, "b": 9.122, "c": 6.854, "beta": 110.23}, "sites": [["Co", "4a", 0, 0, 0], ["Tc", "4e", 0, 0.3337, 0.25], ["O", "4e", 0, 0.9576, 0.25], ["O", "8f", 0.0871, 0.2213, 0.1003], ["O", "8f", 0.1904, 0.4406, 0.4088]], "relaxed_in": "r²SCAN+U (U = 2.3 eV on Co)", "starting_structure": "a calculated one from the Alexandria database"}, "values": {"electron_mass_mₑ": 1.5, "electron_masses_by_direction_mₑ": {"at 6° from c": 1.1, "along b": 1.4, "at 6° from the normal to the bc plane": 2.6}, "electron_density_of_states_mass_mₑ": 1.5, "effective_density_of_conduction_states_at_300_K_per_cm3": 4.4e+19, "conduction_bottom_at": "zone-boundary point k = (0.5, 0.5, −0.5)", "distance_to_the_next_conduction_band_of_its_spin_eV": 0.18, "hole_mass_mₑ": 0.98, "hole_masses_by_direction_mₑ": {"along c": 0.46, "along b": 1.6, "normal to the bc plane": 3.9}, "hole_density_of_states_mass_mₑ": 1.7, "effective_density_of_valence_states_at_300_K_per_cm3": 5.8e+19, "valence_top_at": "zone-boundary point k = (0.5, 0.5, −0.5)", "distance_to_the_next_valence_band_of_its_spin_eV": 0.38}, "ground_state": {"method": "r²SCAN+U", "program": "dft", "energy_above_hull_meV_per_atom": 92, "magnetic_order": "antiferromagnetic"}, "run_times": {"this_property": ["r²SCAN+U single point with band energies, 5 runs (14 atoms, 192 k-points, spin-polarised): from 24 s (bands at 281 k-points) to 51 s (bands at 320 k-points) on 16 vCPUs, summing to 3.3 min.", "BoltzTraP2, band interpolation and Boltzmann transport (14 atoms, 10 bands, 639 irreducible k-points): 15 s on 4 vCPUs (AMD EPYC).", "Together these used 54 vCPU-minutes."]}}